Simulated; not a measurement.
{"property": "capture of carriers at a defect's level", "host": "4H-SiC", "formula": "SiC", "space_group": "P6_3mc", "defect": "Be on a site of Si next to an interstitial O", "symbol": "Be_Si–O_i", "level": "(0/-1)", "lies_on": "the quasi-cubic site of Si", "method": "Every value is calculated by DFT, and not measured, in our plane-wave PAW DFT code. Each is under its method's name: the screened hybrid HSE06; DD-r²SCAN, which is r²SCAN with a share of 1/ε∞ = 0.151 of unscreened exact exchange; the middle-range hybrid HISS; or plain r²SCAN, whose gap is too narrow. The cell has 160 sites, on r²SCAN's lattice, with a shifted 2×2×2 k-mesh and smooth cutoffs centred on 510 eV (HSE06 and HISS) and 540 eV (DD-r²SCAN and r²SCAN). Each charge's start came from a search of many sites, shapes and spins in r²SCAN and HSE06, on an earlier build. HSE06 relaxed those starts. To find two states that a downhill path joins, one charge's structure is then given the other charge and relaxed. Each method relaxed both states at those spins, and followed each along the line through the minima, with closed shells kept unpolarised. Lower electronic states were searched for at both minima's structures, and not at the other points. The points take a looser SCF tolerance than the default, which moved a test's energy by under 0.2 meV. Where the carrier leaves its orbital on the defect, the difference of the two curves is extended as a straight line. Levels have Kumagai and Oba's correction (Phys. Rev. B 89, 195205), and count from that method's own band edges. The ions beyond the cell are added, as a second vibration that a point charge displaces, to the relaxation energies, Huang–Rhys factors, light, barriers and cross-sections. Cross-sections follow Alkauskas, Yan and Van de Walle (Phys. Rev. B 90, 075202), on each method's anharmonic curves. All take HSE06's electron–phonon coupling with the bands within 26 meV of the edge, uncorrected for the cell's charge, and a point charge's Sommerfeld factor at HSE06's harmonic mean mass. That analysis is by our own code. There is no spin–orbit coupling, dispersion term, vibrational entropy or narrowing of the gap by vibrations.", "lab_check": {"result": "This kind missed most of the marks that were set before it was compared with measurements. Only its levels passed. The figures are HSE06's, mostly for Si, Ge and GaN, and no gate oxide or silicon nitride was checked.", "levels": "Passed in HSE06 and DD-r²SCAN, and missed in the other two. 55 of 57 were found, and missed by 0.13 eV on average (10% of the gap), and by up to 0.67. DD-r²SCAN's missed by 0.13, HISS's by 0.18 and r²SCAN's by 0.28. Differences within a host missed by 0.14 eV, which is 90% of their mean size, though those over 0.2 eV had the right sign in 93% of pairs. The only three in oxides (Ga₂O₃ and ZnO) were all about 0.4 eV too shallow (34 to 71% of their depth). HSE06's gaps of GaN and AlN are 8% too narrow, and the other hybrids' 5 to 16% too wide. Oxides' gaps may be further off.", "relaxation_energies": "Missed. 20 were too large by 0.17 eV on average (53% of the measured mean), as an offset and not a factor, and the other hybrids' were larger still. In GaN about 0.07 eV of that comes from how the measured ones are defined. Changes within a host were good to 28%, and those over 0.1 eV had the right sign in 96% of pairs. Ten phonon energies were 37% too low, largely as they leave out the ions beyond the cell.", "light": "Missed. All 16 energies were too low, by 0.45 eV on average (17%; DD-r²SCAN's missed by 12% and HISS's by 11%) and by up to 1.3 in ZnO, though changes over 0.2 eV within a host all had the right sign. Ten widths in GaN were within 11% on average, but their order was unreliable.", "cross_sections": "Missed badly. 30 of 44 got a value. The 16 that release under three times their relaxation energy were off by a median factor of 10, and by up to 10⁵. The other 14 were off by a median factor of about 6,000, and by up to 10¹⁰ or more, nearly all too low, as were all 7 at attractive centres.", "barriers": "Missed. The cross-sections' own had a value for only 11, which missed by 0.02 eV on average, or as much as their size. Of the 16 classical barriers on the curves, 8 were under 0.1 eV, and the rest were 0.12 to 2.3 eV. So a high barrier or a small cross-section here doesn't show that the real capture is slow."}, "known_error": "A random sample, of 69 levels of 25 defects, was repeated in HSE06 in a cell about twice as large, at one k-point. In gaps over 2 eV the levels moved by 0.3% of the gap on average, the relaxation energies by 1.5% of their mean and the barriers by 5% of theirs. In narrower gaps those were 1.3%, 7% and 27%, the last mostly in a few cases. Cross-sections typically moved under twofold, but at worst by over 10⁵ (in Ge). By the later, fuller set of those repeats, about one in nine distances between the minima, and one in seven Huang–Rhys factors, moved by 10% or more. Searching 26 crossings in all coordinates changed their barriers by about 20% of their mean, and lowered 5 by over 0.1 eV. In a small cell, VASP's HSE06 repeated 172 sums of the two relaxation energies to 0.3% of their mean in the wider gaps, and to 0.5% in the narrower. In one more it ended in another electronic state, and was 55% higher. A barrier that rests on an extended curve is rough. Searching 61 defects again, with three times the random moves, found a lower state at 7 of their 183 stable charges (4%).", "definitions": "Q is the mass-weighted distance along the straight line from the higher charge's minimum (x = 0) to the lower's (x = 1). A charge's relaxation energy is its energy at the other's structure above its own minimum. Its phonon energy is from the cell's curvature along Q about that minimum, and its Huang–Rhys factor counts the phonons in its relaxation. A barrier on the curves is the least classical energy at which the two states meet, with the carrier at its band's edge. Tunnelling or a crossing off the line can make a real activation energy far lower, and a repulsive centre's field adds to it. Marcus's is (released − λ)²/4λ, for the mean relaxation energy λ, where the two are within twofold. A capture is inverted if it releases more than the final charge's relaxation energy. Light's energies are vertical ones, between the level and that band's edge. They're given where they lie in the gap and both charges keep the carrier on the defect, and don't show that it glows. A width is at half height, for a Gaussian. It takes one vibration along the line for all those in the cell, and so is narrower than they would give wherever soft and stiff ones both take part. A cross-section is for direct capture by many phonons alone, into one final structure, and is the coefficient over √(3kT/m), with the density-of-states mass. It leaves out capture through excited or hydrogen-like states, other vibrations, Auger capture and light, so a real one can be far larger. The carrier is taken to be in its band, though many oxides trap holes by themselves. A host's atom between the sites, with an empty site beside it, has sometimes just swung aside by about 1 Å, with its bonds whole. A small v is a vacancy.", "notes_with_values_in_HSE06_unless_they_name_another_method": ["Some of these results are doubtful; see the notes after them."], "band_gap_eV": {"HSE06": 3.14, "DD-r²SCAN": 3.5, "HISS": 3.68, "r²SCAN": 2.61}, "level_above_valence_band_eV": {"HSE06": 1.17, "DD-r²SCAN": 1.17, "HISS": 1.31, "r²SCAN": 0.79}, "distance_between_the_minima_u½Å": {"HSE06": 1.07, "DD-r²SCAN": 1.02, "HISS": 1.14, "r²SCAN": 0.96}, "longest_move_of_an_atom_Å": {"HSE06": 0.12, "DD-r²SCAN": 0.11, "HISS": 0.14, "r²SCAN": 0.13}, "part_of_each_relaxation_energy_from_ions_beyond_the_cell_eV": 0.09, "states": [{"charge": 0, "net_spin_μB": 0, "structure_in_HSE06": "One O lies 0.78 Å from a 4-fold site of C, with 1 C at 1.28 Å and 1 Si at 1.70 Å. One Be lies 0.33 Å from a 4-fold site of Si, with 3 C at 1.79 to 1.90 Å and 1 O at 1.95 Å. Those two atoms are 1.95 Å apart. Of the host's other atoms, these have drawn apart: Si–C from 1.90 to 2.63 Å.", "relaxation_energy_eV": {"HSE06": 0.46, "DD-r²SCAN": 0.44, "HISS": 0.56, "r²SCAN": 0.35}, "phonon_energy_meV": {"HSE06": 51, "DD-r²SCAN": 52, "HISS": 54, "r²SCAN": 48}, "Huang_Rhys_factor": {"HSE06": 8.0, "DD-r²SCAN": 7.5, "HISS": 9.4, "r²SCAN": 6.2}}, {"charge": -1, "net_spin_μB": 1, "structure_in_HSE06": "One O lies 0.85 Å from a 4-fold site of C, with 1 C at 1.35 Å, 1 Si at 1.67 Å and 1 Be at 1.78 Å. One Be lies on a 4-fold site of Si, with 1 O at 1.78 Å and 3 C at 1.82 to 1.92 Å. Those two atoms are 1.78 Å apart. Of the host's other atoms, these have drawn apart: Si–C from 1.90 to 2.49 Å.", "relaxation_energy_eV": {"HSE06": 0.51, "DD-r²SCAN": 0.51, "HISS": 0.65, "r²SCAN": 0.4}, "phonon_energy_meV": {"HSE06": 59, "DD-r²SCAN": 61, "HISS": 64, "r²SCAN": 55}, "Huang_Rhys_factor": {"HSE06": 7.9, "DD-r²SCAN": 7.6, "HISS": 9.4, "r²SCAN": 6.3}}], "electron_capture": {"reaction": "Be_Si–O_i(0) + e⁻ → Be_Si–O_i(-1)", "centre": "neutral", "energy_released_eV": {"HSE06": 1.97, "DD-r²SCAN": 2.33, "HISS": 2.38, "r²SCAN": 1.82}, "barrier_rests_on_an_extended_curve_in": "HSE06 and r²SCAN", "Marcus's_barrier_eV": {"HSE06": 1.14, "DD-r²SCAN": 1.81, "HISS": 1.31, "r²SCAN": 1.38}, "emitted_light_eV": {"HSE06": 1.46, "DD-r²SCAN": 1.82, "HISS": 1.73, "r²SCAN": 1.42}, "its_width_at_0_K_eV": {"HSE06": 0.43, "DD-r²SCAN": 0.44, "HISS": 0.49, "r²SCAN": 0.39}, "absorbed_light_that_frees_the_carrier_eV": {"HSE06": 2.43, "DD-r²SCAN": 2.77, "HISS": 2.93, "r²SCAN": 2.17}, "doubts_on_the_cross_section": "In HSE06 the capture releases over three times its relaxation energy, where one vibration gives far too little, and other routes usually take over.", "direct_multiphonon_cross_section_at_300_K_cm²": {"HSE06": 1.5e-21, "DD-r²SCAN": 2.8e-24, "HISS": 1.7e-22, "r²SCAN": 8.3e-22}, "its_range_among_the_hybrids_in_decades": 2.7, "in_HSE06": {"coupling_eV_per_u½Å": 0.081, "coupling_taken_at": "Be_Si–O_i(-1)", "Sommerfeld_factor_at_300_K": 1.0, "coefficient_at_300_K_cm³_per_s": 3e-14, "cross_section_cm²": {"150 K": 6.8e-22, "450 K": 6e-21}, "its_activation_energy_near_300_K_eV": 0.06}}, "hole_capture": {"reaction": "Be_Si–O_i(-1) + h⁺ → Be_Si–O_i(0)", "centre": "attractive", "energy_released_eV": {"HSE06": 1.17, "DD-r²SCAN": 1.17, "HISS": 1.31, "r²SCAN": 0.79}, "Marcus's_barrier_eV": {"HSE06": 0.24, "DD-r²SCAN": 0.26, "HISS": 0.21, "r²SCAN": 0.11}, "emitted_light_eV": {"HSE06": 0.71, "DD-r²SCAN": 0.73, "HISS": 0.75, "r²SCAN": 0.44}, "its_width_at_0_K_eV": {"HSE06": 0.39, "DD-r²SCAN": 0.39, "HISS": 0.43}, "absorbed_light_that_frees_the_carrier_eV": {"HSE06": 1.68, "DD-r²SCAN": 1.68, "HISS": 1.95, "r²SCAN": 1.19}, "doubts_on_the_cross_section": "An attractive centre often captures much faster through its hydrogen-like states.", "direct_multiphonon_cross_section_at_300_K_cm²": {"HSE06": 4.5e-16, "DD-r²SCAN": 2.6e-16, "HISS": 4.6e-16, "r²SCAN": 6.1e-15}, "its_range_among_the_hybrids_in_decades": 0.2, "in_HSE06": {"coupling_eV_per_u½Å": 0.038, "coupling_taken_at": "Be_Si–O_i(0)", "Sommerfeld_factor_at_300_K": 13.0, "coefficient_at_300_K_cm³_per_s": 4.1e-09, "cross_section_cm²": {"150 K": 6.5e-16, "450 K": 4.8e-16}, "its_activation_energy_near_300_K_eV": 0.0}}, "agreement_between_methods": {"the_level_lies": {"in the gap's lower half": "HSE06, DD-r²SCAN, HISS and r²SCAN"}, "the_lower_barrier_on_the_curves_is": {"the hole's": "HSE06, DD-r²SCAN, HISS and r²SCAN"}, "the_electron's_capture_is": {"inverted": "HSE06, DD-r²SCAN, HISS and r²SCAN"}, "the_hole's_capture_is": {"inverted": "HSE06, DD-r²SCAN, HISS and r²SCAN"}, "range_of_λ_among_the_hybrids_as_percent_of_its_mean": 24}, "atoms_in_HSE06": {"orbital_that_takes_the_carrier": "By Löwdin's projections at x = 0.5 and one k-point, which can make like atoms differ, it has 58% on C1 (mostly p), 9% on O1 (mostly p) and 7% on C4 (mostly p), and 4% on the half of the atoms that is furthest from the defect.", "bonds_and_near_distances_that_change_most_Å_from_0_to_-1": ["O1–Be1 1.954 → 1.782", "C1–O1 1.282 → 1.351", "C1–Si2 1.860 → 1.809", "C1–Si3 1.859 → 1.808", "Si4–C4 1.905 → 1.870", "Si1–O1 1.705 → 1.672"], "columns": "atom | place at x = 0, in Å from the defect's middle | move to x = 1, in Å | moments at x = 0 and 1, in μB | Bader charges likewise", "nearest_atoms": ["O1 | 0.67 0.39 -0.59 | -0.09 -0.05 0.02 | 0.00 0.11 | -1.49 -1.52", "Be1 | -0.67 -0.39 0.59 | 0.05 0.03 -0.04 | 0.00 0.01 | 1.67 1.68", "C1 | 1.43 0.82 0.35 | 0.07 0.04 -0.08 | 0.00 0.52 | -0.45 -0.94", "Si1 | 1.05 0.61 -2.24 | -0.02 -0.01 0.08 | 0.00 0.03 | 2.95 2.96", "C2 | -0.42 -2.04 -0.06 | -0.01 -0.02 -0.01 | 0.00 0.00 | -2.87 -2.87", "C3 | -1.98 0.66 -0.06 | -0.02 0.00 0.00 | 0.00 0.00 | -2.87 -2.87", "C4 | -0.34 -0.19 2.45 | -0.03 -0.02 -0.01 | 0.00 0.03 | -2.77 -2.84", "Si2 | 2.85 -0.30 0.74 | 0.00 0.05 -0.04 | 0.00 0.05 | 2.87 2.89", "Si3 | 1.17 2.62 0.74 | 0.04 -0.03 -0.04 | 0.00 0.05 | 2.87 2.89", "Si4 | -1.90 -1.09 3.07 | 0.00 0.00 0.01 | 0.00 0.01 | 2.83 2.83"]}, "curves_in_HSE06": {"columns": "x | Q in u½Å | the cell's energy in eV above its own minimum, of Be_Si–O_i(0) | of Be_Si–O_i(-1). Brackets mark a point that the curve leaves out, as one charge's electrons are changing their state there or before it, and a dash one that wasn't obtained.", "points": ["-2.92 | -3.13 | 2.622 | (4.572)", "-2.12 | -2.27 | 1.397 | (3.102)", "-1.35 | -1.44 | 0.582 | 1.927", "-0.62 | -0.67 | 0.131 | 1.023", "0.00 | 0.00 | 0.000 | 0.424", "0.25 | 0.27 | 0.022 | 0.246", "0.50 | 0.54 | 0.091 | 0.113", "0.75 | 0.80 | 0.206 | 0.029", "1.00 | 1.07 | 0.370 | 0.000", "1.55 | 1.67 | 0.899 | 0.154", "2.08 | 2.23 | 1.617 | 0.615", "2.61 | 2.80 | 2.536 | 1.411", "3.16 | 3.39 | (3.724) | 2.608"]}, "host_crystal": {"primitive_cell_Å": ["3.0779 0.0000 0.0000", "-1.5390 2.6655 0.0000", "0.0000 0.0000 10.0772"], "supercell_matrix": [[0, 4, 0], [2, -1, -1], [-5, -2, 0]], "nearest_image_Å": 12.3, "means_over_directions_in_r²SCAN": {"optical_permittivity": 6.64, "static_permittivity": 10.0, "mean_longitudinal_optical_phonon_meV": 121}, "masses_of_one_band_and_valley_in_HSE06": {"electron": {"density_of_states": 0.35, "harmonic_mean": 0.34}, "hole": {"density_of_states": 1.6, "harmonic_mean": 0.68}}}, "notes_on_the_results": {"notes_with_values_in_HSE06_unless_they_name_another_method": ["This Be_Si–O_i(0) lies 0.22 eV above the lowest that was found at that charge, which lies on the hexagonal site of Si. The level between the two charges' lowest states, which needs a change of site, is at 1.38 eV from the valence band's edge."]}, "run_times": ["HSE06 relaxation and search for lower electronic states in our DFT code, 4 runs (161 atoms): 25 to 43 s each on one H100.", "HSE06 in our DFT code: both charges' relaxations, the points of both curves, and the searches for lower electronic states (161 atoms): 217 s on one H100.", "HSE06 relaxation of the perfect supercell, and band edges in the primitive cell, in our DFT code (160 atoms): 17 s on one H200.", "HSE06 electron–phonon couplings with the band edges in our DFT code (161 atoms): 145 s on one H100.", "DD-r²SCAN in our DFT code: both charges' relaxations, the points of both curves, and the searches for lower electronic states (161 atoms): 326 s on one H100.", "DD-r²SCAN relaxation of the perfect supercell, and band edges in the primitive cell, in our DFT code (160 atoms): 22 s on one H200.", "HISS in our DFT code: both charges' relaxations, the points of both curves, and the searches for lower electronic states (161 atoms): 313 s on one H100.", "HISS relaxation of the perfect supercell, and band edges in the primitive cell, in our DFT code (160 atoms): 24 s on one H200.", "r²SCAN in our DFT code: both charges' relaxations, the points of both curves, and the searches for lower electronic states (161 atoms): 1,748 s on 32 vCPUs (AMD EPYC 9755).", "r²SCAN relaxation of the perfect supercell, and band edges in the primitive cell, in our DFT code (160 atoms): 27 s on 32 vCPUs (AMD EPYC)."]}